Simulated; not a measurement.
{"material": "Hf0.5Zr0.5O2 with Mg on 3.12% of the cation sites and compensating vacancies on 1.56% of the O sites, as a (001) film at -1% biaxial strain", "series": ["Hf0.5Zr0.5O2 with 1 X on cation sites and 1 anion vacancy, in a cell of 32 formula units, as a (001) film at -1% strain: the element X changes", "Hf0.5Zr0.5O2 with 1 Mg on cation sites and 1 anion vacancy, in a cell of 32 formula units, as a (001) film: the strain changes", "Fluorite oxides with 1 Mg on cation sites and 1 anion vacancy, in a cell of 32 formula units, as a (001) film at -1% strain: the host changes"], "method": "Plane-wave PAW DFT in our DFT code, with static nuclei, in a neutral periodic cell of 32 formula units, Zr16Hf15MgO63. Structures were searched with the learned potential PET-MAD, which also proposed the steps, and relaxed on r²SCAN+rVV10's forces at the k-point (¼, ¼, ¼). Values in r²SCAN, PBEsol and LDA are each relaxed again in that functional, on its own lattice, and HSE06's are single points on the r²SCAN+rVV10 structures. Energies, gaps and charges are taken on four k-points that include Γ, after a search for lower electronic states, which also tries spin in the main method, and in the others if the gap is narrow. A gap is between the last filled and the first empty level there, a defect's included. The smooth cutoff is centred at 570 eV, or 510 eV in HSE06. The film is a bulk cell with no surfaces, whose plane is held at this strain from the same composition's stress-free polar phase (positive is tensile). It can stretch and shear out of that plane. The polar phase's long axis is a, its polar and spacer layers alternate along b, and its polar axis is c. Space groups are those of the pure oxides. Each phase was tested for a plateau by relaxing its atoms further, towards 0.001 eV/Å, and then its cell if they moved, and any fall of over 0.5 meV per formula unit was kept. The cations are in one fixed quasi-random arrangement. Coordinations are Hoppe's effective ones, with their weighted bond lengths. PET-MAD tried each compensating vacancy or guest anion on each site in turn, separately in each stress-free phase. The search for the tetragonal phase leans against forms in which Hf and Zr lose their eighth bond, and of two searches for a sevenfold phase, one that keeps it whole is preferred to one that half collapses. Each rival phase is clamped to the same plane, in the lowest of the orientations that fit it best. The polar phase has the film's named orientation, and is listed again in its own lowest one, which is the fair match for its rivals. Lattices are in the first one's axes. The orientations that are tried follow the pure phase's shape and symmetry, so with dopants or vacancies an untried one can lie lower. The other methods keep the main one's orientations, which needn't be their lowest, as the functionals differ in how far they favour a denser one. A phase that wasn't found may last in an orientation that fits less well. Two cells' levels are lined up by the mean electrostatic potential at their O atoms. There is no vibrational, surface or interface energy.", "known_errors": ["The checks against measurements give mean differences, for r²SCAN+rVV10 unless another method is named. Our marks were set beforehand. A value's is in brackets, and changes between compositions or stresses have to be within 50% of their size, with 80% going the right way.", "The polar phase's lattice constants, against measured ones of HfO2 with Ce, Y or Zr and of ZrO2: 0.6% off on 16 values (mark 1%). This met our marks.", "The HSE06 gap, against a film of Hf0.5Zr0.5O2: 6% too high on 1 value (mark 10%). This met our marks.", "The tetragonal phase's energy over the monoclinic's at 0 K, against the heats of that change in hot HfO2 and ZrO2: 28% too high on 2 values (mark 30%); the change is 98% off. This missed our marks.", "Whether the dopants with which one lab found a high remanent polarisation (Y, La, Sr, Ba, Nd, Sm and Er) favour polar over monoclinic HfO2, at 6.25%, more than those with a low one (Al, Ga, In, Mg, Co and Ni): 42 of 42 pairs go the right way. This met our marks. The order within either group wasn't tested.", "Which way HfO2's phases move with more Y, Sr, Ba, Mg or Ce, against experiment: 5 of 6 go the right way. This met our marks. The wrong one is Mg's.", "Other dopants weren't checked, nor the effects of vacancies or strain.", "VASP's r²SCAN+rVV10 differs by 6% on 23 energies (of 36 meV per formula unit on average).", "In undoped crystals, on 33 energies (of 47 meV per formula unit on average), the differences from the RPA are 6% for r²SCAN+rVV10, 33% for r²SCAN, 13% for PBEsol, 35% for LDA and 50% for HSE06.", "A doped cell's stress-free phases are searched twice, the second time harder. So a lower form may remain.", "Another quasi-random arrangement of the dopants changed 84 energies between phases by 24% on average, and 28 meV per formula unit at most."], "energy_over_the_polar_phase_meV_per_formula_unit": {"monoclinic (P2₁/c)": {"r²SCAN+rVV10": -28.9, "r²SCAN": -43.2, "PBEsol": -44.1, "LDA": -32.1, "HSE06": -51.0, "methods_agree_on_the_sign": "yes"}, "antipolar orthorhombic (Pbca)": {"r²SCAN+rVV10": -18.5, "r²SCAN": -15.5, "PBEsol": -15.5, "LDA": -16.7, "HSE06": -13.9, "methods_agree_on_the_sign": "yes"}, "tetragonal (P4₂/nmc)": {"r²SCAN+rVV10": 38.3, "r²SCAN": 42.4, "PBEsol": 35.7, "LDA": 23.2, "HSE06": 38.8, "methods_agree_on_the_sign": "yes"}, "best-oriented polar": {"r²SCAN+rVV10": 0.0, "r²SCAN": 0.0, "PBEsol": 0.0, "LDA": 0.0, "HSE06": 0.0, "methods_agree_on_the_sign": "too close to tell"}}, "lowest_of_these": {"r²SCAN+rVV10": "monoclinic", "r²SCAN": "monoclinic", "PBEsol": "monoclinic", "LDA": "monoclinic", "HSE06": "monoclinic"}, "changes": {"from": "Hf0.5Zr0.5O2 with Mg on 3.12% of the cation sites and compensating vacancies on 1.56% of the O sites, as a (001) film at 0% biaxial strain", "the monoclinic (P2₁/c) phase's energy over that of the polar phase in the film's named orientation, in meV per formula unit": {"r²SCAN+rVV10": 3.5, "r²SCAN": 2.7, "PBEsol": 3.9, "LDA": 4.9, "HSE06": 3.3, "methods_agree_on_the_sign": "yes"}, "the antipolar orthorhombic (Pbca) phase's energy over that of the polar phase in the film's named orientation, in meV per formula unit": {"r²SCAN+rVV10": -6.5, "r²SCAN": -7.1, "PBEsol": -5.9, "LDA": -5.4, "HSE06": -7.1, "methods_agree_on_the_sign": "yes"}, "the tetragonal (P4₂/nmc) phase's energy over that of the polar phase in the film's named orientation, in meV per formula unit": {"r²SCAN+rVV10": -5.2, "r²SCAN": -3.0, "PBEsol": -6.1, "LDA": -10.4, "HSE06": -5.2, "methods_agree_on_the_sign": "yes"}, "the best-oriented polar phase's energy over that of the polar phase in the film's named orientation, in meV per formula unit": {"r²SCAN+rVV10": 0.0, "r²SCAN": 0.0, "PBEsol": 0.0, "LDA": 0.0, "HSE06": 0.0, "methods_agree_on_the_sign": "too close to tell"}, "the polar phase's gap, in eV": {"r²SCAN+rVV10": 0.03, "r²SCAN": 0.02, "PBEsol": 0.02, "LDA": 0.02, "HSE06": 0.02, "methods_agree_on_the_sign": "too close to tell"}, "the polar phase's last filled and first empty levels, in eV": {"HSE06": [0.01, 0.04]}}, "phases": {"polar orthorhombic (Pca2₁)": {"search": "PET-MAD relaxed 17 starts, of which 17 kept this phase, and r²SCAN+rVV10 refined 1.", "r²SCAN+rVV10": {"a_b_c_A": [5.189, 4.988, 5.107], "angles_deg": [89.8, 90.2, 90.0], "volume_per_cation_site_A3": 33.05, "by_element": {"Mg": {"coordination": 5.6, "bond_A": 2.102, "bader_charge_e": 1.77}, "Hf": {"coordination": 6.7, "bond_A": 2.12, "bader_charge_e": 2.73}, "Zr": {"coordination": 6.7, "bond_A": 2.135, "bader_charge_e": 2.69}, "O": {"coordination": 3.4, "bond_A": 2.126, "bader_charge_e": -1.36}}, "mean_anion_shifts_from_fluorite_A": {"tetragonal_along_a": 0.334, "polar_along_c": 0.28, "antipolar_along_c": 0.278}, "mean_stress_in_the_plane_GPa": -4.7, "rms_shift_from_the_pure_phase_A": 0.08}, "r²SCAN": {"a_b_c_A": [5.205, 4.999, 5.12], "angles_deg": [89.8, 90.2, 90.0]}, "PBEsol": {"a_b_c_A": [5.181, 4.983, 5.101], "angles_deg": [89.8, 90.2, 90.0]}, "LDA": {"a_b_c_A": [5.136, 4.946, 5.061], "angles_deg": [89.8, 90.2, 90.0]}, "gap_eV": {"r²SCAN+rVV10": 4.13, "r²SCAN": 4.19, "PBEsol": 3.69, "LDA": 3.67, "HSE06": 5.28}, "lowest_sites_found": [{"what": "anion vacancy", "bonded_sites": ["Hf", "Mg", "Zr"], "nearest_dopant_A": 2.0}]}, "monoclinic (P2₁/c)": {"search": "PET-MAD relaxed 20 starts, of which 20 kept this phase, and r²SCAN+rVV10 refined 4.", "r²SCAN+rVV10": {"a_b_c_A": [5.189, 4.988, 5.308], "angles_deg": [98.3, 90.0, 90.0], "volume_per_cation_site_A3": 33.98, "by_element": {"Mg": {"coordination": 5.8, "bond_A": 2.11, "bader_charge_e": 1.76}, "Hf": {"coordination": 6.6, "bond_A": 2.115, "bader_charge_e": 2.71}, "Zr": {"coordination": 6.6, "bond_A": 2.126, "bader_charge_e": 2.68}, "O": {"coordination": 3.4, "bond_A": 2.121, "bader_charge_e": -1.35}}, "mean_stress_in_the_plane_GPa": -5.2}, "r²SCAN": {"a_b_c_A": [5.205, 4.999, 5.337], "angles_deg": [98.5, 90.0, 90.0]}, "PBEsol": {"a_b_c_A": [5.181, 4.983, 5.319], "angles_deg": [98.7, 90.0, 90.0]}, "LDA": {"a_b_c_A": [5.136, 4.946, 5.267], "angles_deg": [98.7, 90.0, 90.0]}, "gap_eV": {"r²SCAN+rVV10": 4.35, "r²SCAN": 4.35, "PBEsol": 3.78, "LDA": 3.78, "HSE06": 5.47}, "last_filled_and_first_empty_levels'_shifts_from_the_polar_phase_eV": {"HSE06": [-0.08, 0.1]}, "lowest_sites_found": [{"what": "anion vacancy", "bonded_sites": ["Hf", "Mg", "Zr"], "nearest_dopant_A": 2.0}]}, "antipolar orthorhombic (Pbca)": {"search": "PET-MAD relaxed 19 starts, of which 19 kept this phase, and r²SCAN+rVV10 refined 3.", "r²SCAN+rVV10": {"a_b_c_A": [5.189, 4.988, 5.101], "angles_deg": [90.0, 89.8, 90.0], "volume_per_cation_site_A3": 33.0, "by_element": {"Mg": {"coordination": 5.9, "bond_A": 2.12, "bader_charge_e": 1.77}, "Hf": {"coordination": 6.7, "bond_A": 2.121, "bader_charge_e": 2.72}, "Zr": {"coordination": 6.8, "bond_A": 2.142, "bader_charge_e": 2.69}, "O": {"coordination": 3.4, "bond_A": 2.13, "bader_charge_e": -1.36}}, "mean_stress_in_the_plane_GPa": -3.2}, "r²SCAN": {"a_b_c_A": [5.205, 4.999, 5.113], "angles_deg": [90.0, 89.8, 90.0]}, "PBEsol": {"a_b_c_A": [5.181, 4.983, 5.095], "angles_deg": [90.0, 89.8, 90.0]}, "LDA": {"a_b_c_A": [5.136, 4.946, 5.054], "angles_deg": [90.0, 89.8, 90.0]}, "gap_eV": {"r²SCAN+rVV10": 4.28, "r²SCAN": 4.34, "PBEsol": 3.81, "LDA": 3.79, "HSE06": 5.44}, "last_filled_and_first_empty_levels'_shifts_from_the_polar_phase_eV": {"HSE06": [-0.12, 0.04]}, "lowest_sites_found": [{"what": "anion vacancy", "bonded_sites": ["Hf", "Hf", "Mg"], "nearest_dopant_A": 2.0}]}, "tetragonal (P4₂/nmc)": {"search": "PET-MAD relaxed 18 starts, of which 18 kept this phase, and r²SCAN+rVV10 refined 3.", "r²SCAN+rVV10": {"a_b_c_A": [5.189, 4.988, 5.082], "angles_deg": [90.2, 90.3, 90.0], "volume_per_cation_site_A3": 32.88, "by_element": {"Mg": {"coordination": 5.1, "bond_A": 2.093, "bader_charge_e": 1.77}, "Hf": {"coordination": 6.6, "bond_A": 2.13, "bader_charge_e": 2.73}, "Zr": {"coordination": 6.7, "bond_A": 2.15, "bader_charge_e": 2.69}, "O": {"coordination": 3.4, "bond_A": 2.139, "bader_charge_e": -1.36}}, "mean_stress_in_the_plane_GPa": -3.2, "rms_shift_from_the_pure_phase_A": 0.1, "share_of_Hf_and_Zr_with_eight_bonds_of_those_that_vacancies_allow": 1}, "r²SCAN": {"a_b_c_A": [5.205, 4.999, 5.098], "angles_deg": [90.1, 90.6, 90.0]}, "PBEsol": {"a_b_c_A": [5.181, 4.983, 5.074], "angles_deg": [90.2, 90.3, 90.0]}, "LDA": {"a_b_c_A": [5.136, 4.946, 5.03], "angles_deg": [90.3, 90.2, 90.0]}, "gap_eV": {"r²SCAN+rVV10": 4.61, "r²SCAN": 4.64, "PBEsol": 4.12, "LDA": 4.09, "HSE06": 5.74}, "last_filled_and_first_empty_levels'_shifts_from_the_polar_phase_eV": {"HSE06": [-0.07, 0.39]}, "lowest_sites_found": [{"what": "anion vacancy", "bonded_sites": ["Hf", "Hf", "Mg", "Zr"], "nearest_dopant_A": 2.0}]}, "non-polar orthorhombic (Pbcn)": {"search": "PET-MAD relaxed 19 starts, of which 17 kept this phase, and r²SCAN+rVV10 refined 1.", "not_found": "In r²SCAN+rVV10 it relaxed to a structure nearer to the monoclinic phase. It ended 0.16 Å rms from the pure monoclinic phase, with 0 atoms over 0.7 Å from its sites, and 25% of the way to the tetragonal phase. That end lies at -7.5 meV per formula unit from the polar phase."}, "best-oriented polar": {"search": "PET-MAD relaxed 20 starts, of which 20 kept this phase, and r²SCAN+rVV10 refined 3.", "r²SCAN+rVV10": {"a_b_c_A": [5.189, 4.988, 5.107], "angles_deg": [89.8, 90.2, 90.0], "volume_per_cation_site_A3": 33.05, "by_element": {"Mg": {"coordination": 5.6, "bond_A": 2.102, "bader_charge_e": 1.77}, "Hf": {"coordination": 6.7, "bond_A": 2.12, "bader_charge_e": 2.73}, "Zr": {"coordination": 6.7, "bond_A": 2.135, "bader_charge_e": 2.69}, "O": {"coordination": 3.4, "bond_A": 2.126, "bader_charge_e": -1.36}}, "mean_stress_in_the_plane_GPa": -4.7}, "r²SCAN": {"a_b_c_A": [5.205, 4.999, 5.12], "angles_deg": [89.8, 90.2, 90.0]}, "PBEsol": {"a_b_c_A": [5.181, 4.983, 5.101], "angles_deg": [89.8, 90.2, 90.0]}, "LDA": {"a_b_c_A": [5.136, 4.946, 5.061], "angles_deg": [89.8, 90.2, 90.0]}, "gap_eV": {"r²SCAN+rVV10": 4.13, "r²SCAN": 4.19, "PBEsol": 3.69, "LDA": 3.67, "HSE06": 5.28}, "last_filled_and_first_empty_levels'_shifts_from_the_polar_phase_eV": {"HSE06": [0.0, 0.0]}}}, "r²SCAN+rVV10_structure_of_the_polar_phase": {"cell_A": [[10.378, 0.0, 0.0], [0.0, 9.975, 0.0], [-0.033, 0.029, 10.215]], "fractional_positions": {"Mg": "0.0272 0.0293 0.0122", "Hf": "0.0172 0.0099 0.4964; 0.9847 0.2378 0.7495; 0.0174 0.5057 0.4973; 0.9849 0.7433 0.2514; 0.2671 0.2396 0.4995; 0.2676 0.7417 0.4991; 0.4832 0.2404 0.2505; 0.4841 0.2387 0.7485; 0.5109 0.5055 0.0021; 0.5167 0.5083 0.5021; 0.4812 0.7404 0.2512; 0.7378 0.0111 0.7485; 0.7703 0.2370 0.9976; 0.7673 0.2399 0.4995; 0.7486 0.7362 0.0121", "Zr": "0.9855 0.2394 0.2470; 0.0136 0.5123 0.0009; 0.9905 0.7361 0.7348; 0.2316 0.0090 0.2487; 0.2281 0.0097 0.7531; 0.2650 0.2406 0.9981; 0.2340 0.5097 0.2484; 0.2350 0.5056 0.7509; 0.2608 0.7468 0.9974; 0.5177 0.0106 0.9991; 0.5168 0.0101 0.4990; 0.4830 0.7417 0.7497; 0.7380 0.0119 0.2454; 0.7346 0.5038 0.2536; 0.7349 0.5065 0.7557; 0.7646 0.7415 0.5007", "O": "0.1353 0.1510 0.1279; 0.1191 0.1473 0.3767; 0.1309 0.1452 0.6235; 0.1234 0.1563 0.8724; 0.0637 0.4149 0.1811; 0.1840 0.4101 0.4313; 0.0658 0.4100 0.6797; 0.1850 0.4166 0.9366; 0.1291 0.6506 0.1243; 0.1186 0.6465 0.3751; 0.1341 0.6434 0.6212; 0.1125 0.6456 0.8718; 0.0656 0.9124 0.1901; 0.1857 0.9120 0.4342; 0.0639 0.9107 0.6748; 0.1598 0.9044 0.9247; 0.3850 0.1047 0.1241; 0.3687 0.1057 0.3747; 0.3822 0.1045 0.6246; 0.3696 0.1025 0.8744; 0.3172 0.3400 0.1823; 0.4348 0.3391 0.4327; 0.3166 0.3375 0.6804; 0.4346 0.3388 0.9269; 0.3807 0.6053 0.1254; 0.3682 0.6046 0.3760; 0.3830 0.6041 0.6247; 0.3643 0.6066 0.8764; 0.3176 0.8404 0.1791; 0.4345 0.8393 0.4297; 0.3139 0.8385 0.6810; 0.4311 0.8430 0.9299; 0.6327 0.1474 0.1236; 0.6200 0.1470 0.3736; 0.6326 0.1471 0.6245; 0.6206 0.1459 0.8738; 0.5641 0.4097 0.1826; 0.6834 0.4105 0.4342; 0.5667 0.4114 0.6844; 0.6855 0.4144 0.9369; 0.6263 0.6418 0.1309; 0.6161 0.6457 0.3781; 0.6343 0.6441 0.6295; 0.6109 0.6439 0.8812; 0.5710 0.9055 0.1761; 0.6854 0.9113 0.4290; 0.5682 0.9112 0.6814; 0.6961 0.9096 0.9296; 0.8827 0.1076 0.1223; 0.8695 0.1043 0.3741; 0.8825 0.1040 0.6219; 0.8707 0.1041 0.8717; 0.8162 0.3394 0.1775; 0.9318 0.3397 0.4295; 0.8145 0.3384 0.6801; 0.9292 0.3491 0.9216; 0.8778 0.6058 0.1261; 0.8681 0.6049 0.3767; 0.8842 0.6000 0.6257; 0.8676 0.6410 0.8800; 0.8205 0.8413 0.1722; 0.9343 0.8382 0.4322; 0.8200 0.8401 0.6840"}}, "run_times": ["one phase's search with PET-MAD, and its r²SCAN+rVV10 relaxations in our DFT code, 10 runs (95 atoms): 523 to 2,620 s each on 4 vCPUs (AMD EPYC).", "tighter r²SCAN+rVV10 relaxations of the phases in our DFT code, 6 runs (95 atoms): 74 to 122 s each on 8 vCPUs (AMD EPYC, Intel Xeon).", "one phase's r²SCAN+rVV10 relaxations in our DFT code as a clamped film, with starts and steps from PET-MAD, 6 runs (95 atoms): 183 to 443 s each on 8 vCPUs (AMD EPYC, Intel Xeon).", "r²SCAN+rVV10 single points in our DFT code, with a search for lower electronic states and Bader charges (95 atoms): 2,540 s on 8 vCPUs (Intel Xeon).", "the phases, bands and saddle relaxed again in r²SCAN, in our DFT code, with steps from PET-MAD (95 atoms): 2,403 s on 8 vCPUs (Intel Xeon).", "tighter r²SCAN relaxations of the phases in our DFT code (95 atoms): 239 s on 8 vCPUs (AMD EPYC).", "r²SCAN single points in our DFT code, with a search for lower electronic states (95 atoms): 2,553 s on 8 vCPUs (Intel Xeon).", "the phases, bands and saddle relaxed again in PBEsol, in our DFT code, with steps from PET-MAD (95 atoms): 1,628 s on 8 vCPUs (AMD EPYC).", "tighter PBEsol relaxations of the phases in our DFT code (95 atoms): 297 s on 8 vCPUs (Intel Xeon).", "PBEsol single points in our DFT code, with a search for lower electronic states (95 atoms): 263 s on 8 vCPUs (Intel Xeon).", "the phases, bands and saddle relaxed again in LDA, in our DFT code, with steps from PET-MAD (95 atoms): 3,051 s on 8 vCPUs (Intel Xeon).", "tighter LDA relaxations of the phases in our DFT code (95 atoms): 929 s on 8 vCPUs (Intel Xeon).", "LDA single points in our DFT code, with a search for lower electronic states (95 atoms): 211 s on 8 vCPUs (Intel Xeon).", "HSE06 single points in our DFT code, with a search for lower electronic states (95 atoms): 2,978 s on 16 vCPUs (Intel Xeon)."]}